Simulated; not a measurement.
{"formula": "La2RhIr3", "space_group": "R-3m", "property": "optical response and colour of a metal", "method": {"name": "r²SCAN", "program": "dft", "known_error": "In our tests on 21 metals, its reflectance near 633 nm missed the measured one by 4 percentage points in the median, but by 19 to 28 in copper, TiN and AuAl₂, and in an earlier test by 38 in VN."}, "notes": ["The spectrum is that of independent particles, without local fields or spin–orbit coupling. The free electrons' damping isn't calculated, but taken as 0.1 eV. The transitions between bands are smeared by 0.1 eV, and their lifetimes, which would smooth peaks and dips, are left out.", "A reflectance is a flat surface's at normal incidence, and the colour is that of its mirror reflection in daylight. They and ε are means over polarisations. The film is free-standing and has that mean ε, and the sunlight is AM1.5G. The sphere is far smaller than the wavelength, and a value for a range is a mean over photon energy.", "r²SCAN misplaces the f levels of La, so the transitions from or to them are unreliable.", "The lowest plasmon is taken as the first energy at which ε₁ rises through zero with an ε₂ under 2, or under 5 if that zero is sharp. The strongest peak of energy loss can lie far higher. Over 8 eV ε₁ often grazes zero, so the plasmon can be many eV wide, and another zero could have counted. Its energy hasn't been tested against measurement."], "structure": {"cell": {"a": 5.429, "c": 13.36}, "sites": [["La", "6c", 0, 0, 0.3755], ["Rh", "3a", 0, 0, 0], ["Ir", "9d", 0.5, 0, 0.5]], "relaxed_in": "r²SCAN", "starting_structure": "a calculated one from the Alexandria database"}, "values": {"unscreened_plasma_energy_of_free_electrons_eV": 2.8, "least_unscreened_plasma_energy_over_polarisations_eV": 2.74, "polarisation_of_plasmon_and_onset": "none, as they are those of the mean ε", "lowest_plasmon_eV": 12.26, "interband_onset_eV": null, "reflectance_percent": {"450 nm": 54, "550 nm": 61, "633 nm": 68, "650 nm": 69}, "permittivity_at_633_nm": {"ε1": -13, "ε2": 27}, "interband_ε2": {"0.5 eV": 83, "0.75 eV": 67, "1 eV": 53, "1.25 eV": 63, "1.5 eV": 55, "2 eV": 26, "3 eV": 15, "5 eV": 10}, "plasmonic_quality_−ε1/ε2_at_633_nm": 0.47, "colour_CIELAB": {"L*": 83, "a*": 2, "b*": 8, "C*": 8}, "sunlight_absorbed_by_an_opaque_piece_percent": 35, "daylight_through_a_10_nm_film_percent": 20, "width_of_hyperbolic_range_eV": 0.0, "absorption_of_a_small_sphere_in_water_um2_per_um3": {"400 to 700 nm": 13, "700 to 1350 nm": 2.5}, "mean_interband_ε2_from_800_to_2500_nm": 63}, "ground_state": {"method": "r²SCAN", "program": "dft", "energy_above_hull_meV_per_atom": 0, "magnetic_order": "none"}, "notes_on_the_results": {"notes": ["The free electrons' plasma energy is 2.80 eV (2.8 across c and 2.7 along c). The mean ε₁ first rises through zero at 0.25 eV, but with an ε₂ of 135 that is too damped to count as a plasmon. The lowest zero that is sharp, or has little loss, is the plasmon at 12.26 eV.", "Up to 8 eV, the mean ε₂ of the transitions between bands has a local peak of 65 at 1.3 eV. It is already over 1 at 0.3 eV, the lowest energy that is looked at, so no onset is given. A clear window, in which it stays under 1 just above the plasmon, is looked for only where the plasmon lies under 5 eV.", "At 633 nm, depending on the polarisation, it reflects 67% across c and 70% along c, a contrast of 3 points.", "The absorption of a small sphere of it in water has no strong, clear peak between 0.5 and 5 eV, but rises to 53 μm² per μm³ by 5 eV. The sphere's plasmon needs ε₁ near −3.5 and a small ε₂.", "From 3.01 eV to 3.26 eV, ε₁ is negative for one polarisation and positive for another, and that is the widest of several such stretches. But to count as hyperbolic it has to be larger in size than ε₂ in both, and no such range is 0.05 eV wide. Within that stretch it comes nearest at 3.17 eV, where ε is −0.95 + 17i across c and 0.97 + 16i along c.", "The remaining notes are on the crystal's structure and ground state.", "Spin–orbit coupling takes the ground state's density of states at the Fermi level from 0.36 to 0.49 per eV per atom."]}, "run_times": {"this_property": ["r²SCAN single point with independent-particle optics (6 atoms, 8×8×8 k-mesh, 124 bands, k·p interpolation between the k-points): 82 s on 4 vCPUs (AMD EPYC)."]}}